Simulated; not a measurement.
{"formula": "DyVO4", "space_group": "I4_1/amd", "property": "an insulator's quasiparticle gap, as photoemission measures it", "method": {"name": "G₀W₀, starting from the crystal as relaxed in r²SCAN", "program": "dft", "settings": {"start": "r²SCAN"}, "as_run": ["G₀W₀ from r²SCAN, by the DFT code, on the structure that r²SCAN relaxed in the DFT code, with the screening's full dependence on frequency and without spin–orbit coupling or phonons."], "by_quantity": ["band gap, least direct gap: G₀W₀ from r²SCAN"], "in_general": "One step of many-body perturbation theory corrects a starting functional's band edges for screened exchange and correlation. Excitons, phonons and spin–orbit coupling, which usually lower absorption edges, are left out. Started from r²SCAN it averaged 0.1 eV above 24 simple solids' measured gaps, and started from HSE06 0.3, scattering by 0.2. Those tests extrapolated the basis, where this calculation takes the DFT code's correction for it, and their errors needn't hold where compact d or f levels form a band edge. The DFT code calculates the quasiparticle levels. Our own scripts extrapolate them in k-points, apply the DFT code's correction for the incomplete basis, interpolate the corrections onto the crystal's denser bands, and for heavy atoms may estimate spin–orbit coupling from its effect in r²SCAN.", "caveats": ["Our PAW files hold the 4f electrons of Dy in the core, as those of a trivalent ion, so its 4f moments and levels are left out unless a method treats that shell by name."]}, "notes": ["G₀W₀ from r²SCAN, by the DFT code, on the structure that r²SCAN relaxed in the DFT code, with the screening's full dependence on frequency and without spin–orbit coupling or phonons."], "caution": "Some of these results are doubtful; see the notes after them.", "values": {"band_gap_by_G₀W₀_from_r²SCAN_in_eV": 4.93, "least_direct_gap_by_G₀W₀_from_r²SCAN_in_eV": 4.93, "excess_of_the_least_direct_gap_over_the_band_gap_by_G₀W₀_from_r²SCAN_in_eV": 0}, "structure": {"origin_choice": 2, "cell": {"a": 7.121, "c": 6.269}, "sites": [["Dy", "4a", 0, 0.75, 0.125], ["V", "4b", 0, 0.25, 0.375], ["O", "16h", 0, 0.066, 0.2007]], "relaxed_in": "r²SCAN", "starting_structure": "a measured one from the Crystallography Open Database"}, "notes_on_the_results": {"notes": ["Band gap by G₀W₀: 4.93 eV, direct, at Γ. Other k-points, in another valley or along a flat band, lie so near an edge in energy that whether the gap is direct is too close to tell. Taken at face value, the valence band is 0.01 eV lower at a point near k = (0, 0, 0.25) than at Γ. Here k is in the reciprocal axes of the conventional cell.", "In r²SCAN, G₀W₀'s two edge states lie 3.34 eV apart. With bare exact exchange in place of r²SCAN's exchange and correlation they would lie 15.3 eV apart, so screening takes back 10.3 eV. The quasiparticles' weights Z are 0.75 at the top and 0.76 at the bottom.", "Convergence: 64 k-points, with the screening and the empty bands cut off at 100 eV, give an unconverged 5.21 eV between the final edge states. Extrapolating the mesh, from 32 and 64 points, changes that by −0.01 eV. The DFT code's own correction for the incomplete basis, taken from two further runs on that finer mesh, one without it and one with it and with the program's own choice of bands and screening cutoff, changes those states' separation by −0.27 eV. The numerical error is about ±0.25 eV, mostly from the basis. That error's share from the basis isn't measured for this crystal, but is taken as 40% of the correction, and at least 0.25 eV.", "The compact d levels of V converge very slowly with the basis in GW, so where they form a band edge, the gap rests on the DFT code's correction for that basis, and may be off by a few tenths of an eV. But its accuracy isn't established for V, where the error may be larger. The 4f electrons of Dy are held in the core, so this is the gap between the other bands, and any 4f level inside it is missed."], "on_the_method": {"caveats": ["The compact d levels of V converge very slowly with the basis in GW, so where they form a band edge, the gap rests on the DFT code's correction for that basis, and may be off by a few tenths of an eV. But its accuracy isn't established for V, where the error may be larger.", "The numerical error is about ±0.25 eV, mostly from the basis. That error's share from the basis isn't measured for this crystal, but is taken as 40% of the correction, and at least 0.25 eV."], "uncertainty_of_the_calculation": {"band gap": "0.25 eV"}}}, "run_times": {"this_calculation": ["G₀W₀@r²SCAN quasiparticle energies with their ground state (12 atoms, 32 k-points, 409 bands, 100 eV screening cutoff): 3.1 min on 4 vCPUs (AMD EPYC).", "G₀W₀@r²SCAN quasiparticle energies with their ground state (12 atoms, 4×4×4 k-mesh, 409 bands, 100 eV screening cutoff): 5.1 min on 16 vCPUs (Intel Xeon).", "G₀W₀@r²SCAN quasiparticle energies without the basis correction, with their ground state (12 atoms, 4×4×4 k-mesh, 409 bands, 100 eV screening cutoff): 45 s on 4 vCPUs (Intel Xeon).", "G₀W₀@r²SCAN quasiparticle energies with the basis correction, with their ground state (12 atoms, 4×4×4 k-mesh, 299 bands, 100 eV screening cutoff): 49 s on 4 vCPUs (Intel Xeon).", "r²SCAN single point with band energies (12 atoms, 4×4×4 k-mesh, bands at 10 k-points): 3 s on 4 vCPUs (AMD EPYC).", "Together these used 1.7 vCPU-hours."]}}